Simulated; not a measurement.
{"formula": "Sc2VO5", "space_group": "P1", "property": "surface energy and band edges", "of": {"face": "(0 1 1)", "terminations": ["O, with Sc at 0.26 Å, O at 0.37 Å and O at 1.06 Å beneath it as cut", "ScO, with O at 0.69 Å beneath it as cut"]}, "method": {"name": "r²SCAN+U (U = 1 eV on V) on a slab", "program": "dft"}, "notes": ["The cut isn't flat, but goes round some atoms.", "The cut breaks 20.2 Sc–O (2.04 to 2.76 Å) and 3.1 V–O (1.96 to 2.22 Å) bonds per nm², for the two new faces together.", "The slab's two sides differ, so its energy and stress are their means, and any pair of numbers is in the order of the terminations.", "With a U, the d or f electrons at a face may have several states, and no other was sought.", "The slab is bare and stoichiometric. A learned potential (PET-OMat) chose its cut.", "The remaining notes are on the crystal's structure and ground state.", "In our tests on oxides, the gap in r²SCAN with a U missed measured ones by 0.5 eV on average, and was about as often too wide as too narrow.", "r²SCAN+U can choose the wrong magnetic order, or give one to a crystal that really has none.", "With a U, an order of the d orbitals can distort a crystal far more than it really does."], "caution": "Some of these results are doubtful; see the notes after them.", "values": {"mean_surface_energy_J_per_m2": null, "ionisation_energy_eV": null, "electron_affinity_eV": null}, "structure": {"cell": {"a": 7.755, "b": 7.801, "c": 9.103, "alpha": 64.82, "beta": 64.91, "gamma": 89.68}, "sites": [["Sc", "1a", 0, 0, 0], ["Sc", "1a", 0.012, 0.459, 0.7278], ["Sc", "1a", 0.1301, 0.8653, 0.3584], ["Sc", "1a", 0.1645, 0.348, 0.0364], ["Sc", "1a", 0.2712, 0.8099, 0.7327], ["Sc", "1a", 0.533, 0.7657, 0.3672], ["Sc", "1a", 0.6125, 0.5851, 0.7414], ["Sc", "1a", 0.7601, 0.0949, 0.3996], ["Sc", "1a", 0.8057, 0.6139, 0.0305], ["Sc", "1a", 0.8579, 0.5005, 0.3989], ["V", "1a", 0.3161, 0.3087, 0.3806], ["V", "1a", 0.3821, 0.7637, 0.0466], ["V", "1a", 0.4378, 0.2318, 0.7135], ["V", "1a", 0.5849, 0.1793, 0.0474], ["V", "1a", 0.8561, 0.0374, 0.7101], ["O", "1a", 0.0087, 0.8951, 0.824], ["O", "1a", 0.0159, 0.0565, 0.199], ["O", "1a", 0.0625, 0.558, 0.8834], ["O", "1a", 0.0831, 0.3157, 0.5189], ["O", "1a", 0.1423, 0.6854, 0.2274], ["O", "1a", 0.1741, 0.2764, 0.8262], ["O", "1a", 0.2437, 0.7298, 0.534], ["O", "1a", 0.3081, 0.9541, 0.881], ["O", "1a", 0.3111, 0.2129, 0.2433], ["O", "1a", 0.3529, 0.6075, 0.9338], ["O", "1a", 0.4089, 0.1641, 0.5195], ["O", "1a", 0.4305, 0.917, 0.1567], ["O", "1a", 0.4602, 0.2879, 0.9019], ["O", "1a", 0.4668, 0.5371, 0.2425], ["O", "1a", 0.5641, 0.506, 0.5523], ["O", "1a", 0.5644, 0.8323, 0.564], ["O", "1a", 0.6559, 0.0771, 0.2235], ["O", "1a", 0.6558, 0.8138, 0.891], ["O", "1a", 0.7035, 0.1928, 0.6043], ["O", "1a", 0.7246, 0.4486, 0.9295], ["O", "1a", 0.8028, 0.7364, 0.1971], ["O", "1a", 0.8209, 0.1571, 0.8713], ["O", "1a", 0.8911, 0.3812, 0.2294], ["O", "1a", 0.8956, 0.6162, 0.5563], ["O", "1a", 0.9415, 0.9781, 0.5313]], "relaxed_in": "r²SCAN+U (U = 1 eV on V)", "starting_structure": "a measured one from the Crystallography Open Database", "slab": {"atoms": 320, "thickness_A": 27.4, "surface_cell": {"a": 9.13, "b": 14.34, "gamma": 100.6}}}, "ground_state": {"method": "r²SCAN+U", "program": "dft", "energy_above_hull_meV_per_atom": 0, "magnetic_order": "ferromagnetic", "kind_of_order_is_decided_in_this_method": false}, "notes_on_the_results": {"notes": ["As cut, the slab has an electric field inside, from a polar cut or from charge that passes between its sides, and it wasn't relaxed. Another termination of this face needn't have one. Such a field tilts a slab's levels, and makes its energy depend on its thickness. So its figures are unreliable, and none is given as a value.", "The remaining notes are on the crystal's structure and ground state.", "The crystal's relaxation began in space group I-4 with 40 atoms in the primitive cell, and didn't keep that symmetry.", "The magnetic order is undecided, since an order that lay near or below parallel spins in rougher runs has no final run on this structure."], "on_the_method": {"known_error": "None applies, since it gives no value."}}, "run_times": {"this_property": ["The learned potential PET-OMat, first guess at the structure, which DFT may not use (160 atoms): 45 s on 4 vCPUs (AMD EPYC).", "The learned potential PET-OMat, screening and relaxations of candidate slabs, 4 runs: from 14 s (at most 96 atoms) to 12 min (at most 200 atoms, 1 face) on 16 vCPUs (AMD EPYC), summing to 23 min.", "r²SCAN+U single point, 4 runs (320 atoms, 8 k-points, spin-polarised, cell with vacuum): 49 min to 2.1 h each on 32 vCPUs (Intel Xeon), summing to 5.3 h.", "r²SCAN+U single point, 2 runs (160 atoms, 24 k-points, spin-polarised): 7.3 to 8.0 min each on 16 vCPUs (AMD EPYC).", "r²SCAN+U single point, out of memory, 3 runs (320 atoms, 24 k-points, spin-polarised, cell with vacuum): 28 to 53 s each on 32 vCPUs (AMD EPYC), summing to 1.9 min.", "r²SCAN+U single point with band energies, 2 runs (40 atoms, bands at 1 k-point, spin-polarised): 25 s (3×3×3 k-mesh) and 70 s (48 k-points) on 16 vCPUs (AMD EPYC).", "HSE06 single point with band energies (40 atoms, 3×3×3 k-mesh, bands at 6 k-points, spin-polarised): 3.0 min on 32 vCPUs (AMD EPYC).", "Together these used 184 vCPU-hours.", "These runs were for 4 cuts of its faces together."]}}